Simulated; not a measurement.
{"formula": "Co5Al2SiB2", "space_group": "P4/mbm", "property": "a calculation that gave no result", "of": {"calculation": "magnetocrystalline anisotropy", "settings": {"functional": "r2SCAN", "self-consistent": false}}, "method": {"name": "magnetocrystalline anisotropy, for the crystal as relaxed in r²SCAN", "program": "dft"}, "notes": ["The remaining notes are on the crystal's structure and ground state.", "r²SCAN puts the magnetic metals Cr, Fe and Co too low in energy beside many of their compounds, so one that has been made can seem unstable, most of all where that element is among its competing phases."], "caution": "The crystal's structure or ground state is in some doubt; see the notes after the results.", "structure": {"cell": {"a": 8.432, "c": 2.746}, "sites": [["Co", "2c", 0, 0.5, 0.5], ["Co", "8j", 0.0727, 0.2111, 0.5], ["Al", "4g", 0.1742, 0.6742, 0], ["Si", "2a", 0, 0, 0], ["B", "4g", 0.3754, 0.8754, 0]], "relaxed_in": "r²SCAN", "starting_structure": "a calculated one from the Alexandria database"}, "ground_state": {"method": "r²SCAN", "program": "dft", "energy_above_hull_meV_per_atom": 13, "magnetic_order": "ferromagnetic", "kind_of_order_is_decided_in_this_method": false}, "notes_on_the_results": {"notes": ["The anisotropy is not settled, since the spins' response to spin–orbit coupling comes out unstable. An unstable response may be the method's fault, or the calculated collinear order may be no minimum.", "The remaining notes are on the crystal's structure and ground state.", "The magnetic order is undecided, since the lowest states are too close to rank with confidence. DFT often gives a metal weak moments that the real one lacks, so this one's may not be real."]}, "run_times": {"this_calculation": ["r²SCAN single point with force-theorem magnetic anisotropy, stopped by an error, 3 runs (20 atoms, 256 k-points, spin-polarised): 62 s to 2.4 min each on 16 vCPUs (AMD EPYC), summing to 4.5 min."]}}